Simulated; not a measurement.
{"formula": "Hg3BeS4", "space_group": "I-42m", "property": "refractive index and optical absorption", "method": {"name": "r²SCAN by independent particles, moved to HSE06's gap, without excitons, local fields, phonons or spin–orbit coupling", "program": "dft", "known_error": "In our tests on 54 crystals with direct gaps over 1.2 eV, it missed the refractive index measured below the gap by 3% on average, while Abbe numbers were about a quarter too high, and absorption near the edge was often only half the measured."}, "notes": ["If p, d or f levels of Hg form a band edge, spin–orbit coupling mixes them, which can shrink the spread between polarisations.", "The onsets share the error of HSE06's gap. In our tests on 150 semiconductors to which it gave 1 to 4 eV, HSE06 missed the measured gap by 0.3 eV on average, and was up to about 1 eV too narrow in ionic ones."], "caution": "Some of these results are doubtful; see the notes after them.", "values": {"refractive_index_at_long_wavelengths": 2.69, "electronic_permittivity": 7.24, "refractive_index_at_589_nm": 2.91, "birefringence_at_long_wavelengths": 0.042, "birefringence_at_589_nm": 0.009, "abbe_number": null, "onset_of_direct_absorption_at_1_per_μm_eV": 1.41, "onset_above_band_gap_eV": 0.03, "onset_of_direct_absorption_at_10_per_μm_eV": 2.72, "direct_absorption_at_589_nm_per_μm": 6.5, "efficiency_of_an_ideal_solar_cell_0.5_μm_thick_by_direct_absorption_percent": 31.7}, "structure": {"cell": {"a": 5.661, "c": 11.19}, "sites": [["Hg", "2a", 0, 0, 0], ["Hg", "4d", 0, 0.5, 0.25], ["Be", "2b", 0, 0, 0.5], ["S", "8i", 0.2164, 0.2164, 0.39]], "relaxed_in": "r²SCAN", "starting_structure": "a calculated one from the Open Quantum Materials Database"}, "ground_state": {"method": "r²SCAN", "program": "dft", "energy_above_hull_meV_per_atom": 50, "magnetic_order": "none"}, "notes_on_the_results": {"notes": ["Every transition is moved up by 0.58 eV, which makes the least direct gap 1.38 eV, as in HSE06. That is also its band gap.", "The transition across r²SCAN's least direct gap, at Γ, is allowed: its Kane energy 2|p|²/m is 4.76 eV, as a mean over polarisations (7.1 across c and 0.00 along c). That is summed over the 2 transitions within about 0.03 eV of the lowest.", "Some polarisation reaches 1 per μm at 1.39 eV, and at 1.54 eV all of them do, a spread of 0.15 eV. By axis, it is first reached at 1.39 eV across c and 1.54 eV along c.", "Up to 8 eV, the mean ε₂, smoothed, has peaks of 8.0 at 3.6 eV, 6.8 at 4.6 eV, 5.8 at 5.5 eV and 6.6 at 6.5 eV.", "Light of 589 nm lies above the direct gap, so the index there is the real part of a complex one, which we haven't tested and which can change fast with the wavelength. The mean index rises by 0.0383 from 656 to 486 nm, for an Abbe number of 49.9, which doesn't count, since the crystal absorbs at or near those wavelengths.", "Sunlight (AM1.5G) offers 33.8 mA/cm² above the band gap of 1.38 eV, of which a film 500 nm thick on a mirror, with no reflection at its front, absorbs 31.9. With only the radiative loss of a perfect absorber with that gap, a film's efficiency would be 31.7%.", "The remaining notes are on the crystal's structure and ground state.", "Without spin–orbit coupling, a narrow gap in r²SCAN of a compound of Sb, Te, Hg or Tl can be too wide as well as too narrow."]}, "run_times": {"this_property": ["HSE06 single point with band energies (8 atoms, 75 k-points, bands at 5 k-points): 27 s on 16 vCPUs (AMD EPYC).", "r²SCAN single point with independent-particle optics, 2 runs (8 atoms, 200 k-points): 10 s (1 k-point for the optics, 13 empty bands) and 2.0 min (35 empty bands) on 4 vCPUs (AMD EPYC).", "Together these used 16 vCPU-minutes."]}}